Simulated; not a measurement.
{"formula": "Tl3PbBr5", "space_group": "P2_12_12_1", "property": "electronic permittivity and Born charges", "method": {"name": "HSE06 perturbation theory, with the ions held, on the structure from r²SCAN+rVV10", "program": "dft", "known_error": "In our tests of HSE06 on 19 crystals without moments, the electronic permittivity was typically 2% from the measured one, and at worst 35% too low."}, "notes": ["The indices and the reflectance, at normal incidence, hold well below the gap and above the vibrations, and the polarisability is by Clausius and Mossotti's relation. A single permittivity is a mean over directions, and the single index and the reflectance follow from the mean electronic permittivity. The principal indices are listed lowest first, and the birefringence is their spread.", "Tensors have x along a and y in the plane of a and b, and a Born tensor is that of the atom at its site's listed position, with a row for each direction of the field. An element's sites are numbered in the structure's order.", "The structure's stability wasn't tested in HSE06.", "The values leave out spin–orbit coupling.", "The remaining notes are on the crystal's structure and ground state.", "Without spin–orbit coupling, the gap in r²SCAN+rVV10 of a halide of Tl or Pb is typically about 10% too narrow.", "With spin–orbit coupling a gap in r²SCAN+rVV10 is usually too narrow, so it needn't be nearer the real one than the gap without."], "caution": "Some of these results are doubtful; see the notes after them.", "values": {"electronic_permittivity": 5.11, "refractive_index": 2.26, "principal_refractive_indices": [2.249, 2.264, 2.268], "birefringence": 0.019, "reflectance_below_the_gap": 0.149, "electronic_polarisability_Å3_per_formula_unit": 40.1, "electronic_permittivity_tensor": [[5.06, 0, 0], [0, 5.13, 0], [0, 0, 5.14]], "born_charges_e": [{"site": "Tl1", "mean": 2.03, "tensor": [[2.29, 0.08, 0.32], [0.09, 2.1, 0.08], [0.31, 0.14, 1.71]]}, {"site": "Tl2", "mean": 2.04, "tensor": [[1.79, -0.12, 0.12], [-0.21, 2.21, 0.06], [0.23, 0.01, 2.13]]}, {"site": "Tl3", "mean": 2.01, "tensor": [[2.09, 0.17, 0.25], [0.16, 1.81, 0.03], [0.21, 0.09, 2.14]]}, {"site": "Pb", "mean": 3.64, "tensor": [[3.39, -0.15, 0], [-0.28, 3.67, 0.42], [0.01, 0.29, 3.85]]}, {"site": "Br1", "mean": -1.96, "tensor": [[-1.9, -0.08, 0.41], [-0.01, -2.02, -0.18], [0.38, -0.13, -1.95]]}, {"site": "Br2", "mean": -2.03, "tensor": [[-1.8, 0.11, -0.04], [0.09, -2.44, -0.01], [-0.05, -0.1, -1.86]]}, {"site": "Br3", "mean": -1.92, "tensor": [[-2.14, 0.17, 0.28], [0.28, -1.47, 0.09], [0.33, 0.14, -2.14]]}, {"site": "Br4", "mean": -1.97, "tensor": [[-2.0, -0.02, 0.03], [0.03, -2.3, 0.03], [0.06, 0.03, -1.62]]}, {"site": "Br5", "mean": -1.85, "tensor": [[-1.74, -0.33, -0.26], [-0.26, -1.56, -0.22], [-0.41, -0.3, -2.25]]}]}, "structure": {"cell": {"a": 8.441, "b": 9.02, "c": 15.251}, "sites": [["Tl", "4a", 0.0618, 0.0926, 0.2878], ["Tl", "4a", 0.0811, 0.1694, 0.9782], ["Tl", "4a", 0.2204, 0.705, 0.054], ["Pb", "4a", 0.0723, 0.5394, 0.7948], ["Br", "4a", 0.0821, 0.9985, 0.521], ["Br", "4a", 0.0816, 0.8518, 0.8665], ["Br", "4a", 0.1031, 0.4445, 0.3897], ["Br", "4a", 0.2287, 0.2107, 0.7756], ["Br", "4a", 0.2381, 0.3416, 0.1505]], "relaxed_in": "r²SCAN+rVV10", "starting_structure": "a measured one from the Crystallography Open Database"}, "ground_state": {"method": "r²SCAN+rVV10", "program": "dft", "energy_above_hull_meV_per_atom": 0, "magnetic_order": "none"}, "notes_on_the_results": {"notes": ["Those differ slightly, which adds to the error of any difference between the runs, and can by itself fail a check.", "The field's k-mesh was a little too coarse. So HSE06's response is corrected by two thirds of the change that r²SCAN shows from that mesh to a converged one, since HSE06's electronic permittivity changed by about that share in our tests. Uncorrected, the mean electronic permittivity is 5.01.", "The remaining notes are on the crystal's structure and ground state.", "The ground state's band edges weren't searched for again with spin–orbit coupling, so its gap with that may be too wide."]}, "run_times": {"this_property": ["HSE06 single point (36 atoms, 4 k-points): 29 s on 16 vCPUs (AMD EPYC).", "HSE06 DFPT permittivity and Born charges with their ground state (36 atoms, 4 k-points): 38 min on 32 vCPUs (Intel Xeon).", "r²SCAN DFPT permittivity and Born charges with their ground state (36 atoms, 4 k-points): 3.8 min on 16 vCPUs (Intel Xeon).", "r²SCAN DFPT permittivity and Born charges with their ground state (36 atoms, 8 k-points, further k-points of its own for the field's response): 73 s on 16 vCPUs (Intel Xeon).", "Together these used 22 vCPU-hours."]}}